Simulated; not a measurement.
{"formula": "MnZr4S8", "space_group": "F-43m", "property": "band gap", "method": {"name": "HSE06, without phonons or spin–orbit coupling", "program": "dft", "known_error": "In our tests HSE06 left no gap in two magnets that are measured to have one of about 1 eV or more."}, "notes": ["The calculation keeps the crystal's symmetry, so it could miss a gap that needs orbitals or charges to order, or atoms to pair.", "The remaining notes are on the crystal's structure and ground state.", "Without a U, r²SCAN can turn an insulating sulfide or selenide with moments into a metal, as r²SCAN did GaV₄S₈ in our tests, though most such metals had no gap in HSE06 either.", "r²SCAN can give a metal moments that are too large, or that the real one lacks, and can choose the wrong order."], "values": {"band_gap_eV": 0.0}, "structure": {"cell": {"a": 10.541}, "sites": [["Mn", "4a", 0, 0, 0], ["Zr", "16e", 0.3804, 0.3804, 0.3804], ["S", "16e", 0.1309, 0.1309, 0.1309], ["S", "16e", 0.6215, 0.6215, 0.6215]], "relaxed_in": "r²SCAN", "starting_structure": "a calculated one, made by putting other elements into a structure from the Materials Project or the Crystallography Open Database and relaxing it with the learned potential PET-OMat"}, "ground_state": {"method": "r²SCAN", "program": "dft", "energy_above_hull_meV_per_atom": 14, "band_gap_eV": 0.0, "magnetic_order": "antiferromagnetic"}, "run_times": {"this_property": ["HSE06 single point with band energies, 2 runs (26 atoms, 32 k-points, bands at 4 k-points, spin-polarised): 9.1 to 11 min each on 32 vCPUs (AMD EPYC).", "PBEsol+U single point, 2 runs (26 atoms, 4 k-points, spin-polarised): 10 to 12 s each on 4 vCPUs (AMD EPYC).", "PBEsol+U search for the lowest filling of the orbitals (26 atoms, 4 k-points, spin-polarised, light settings): 18 s on 4 vCPUs (AMD EPYC).", "Together these used 11 vCPU-hours."]}}